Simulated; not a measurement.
{"formula": "Cd3GeBr8", "space_group": "R-3m", "property": "Bader charges", "method": {"name": "r²SCAN+rVV10, with Bader's analysis of the density", "program": "our DFT code", "known_error": "In our tests on over 100 crystals, our DFT code's and VASP's mean charges of an element differed by 0.01 e in the median, and by about 0.3 e at most, in perchlorates, where our DFT code's match a calculation with all the electrons."}, "notes": ["A Bader charge is not an oxidation state: in a salt it's usually smaller, and in an alloy it also counts how the atoms share the space.", "Our own script averages the atoms' charges, and gives any maximum of the density on a bond between two like atoms of a non-metal or metalloid to those atoms.", "The remaining notes are on the crystal's structure and ground state.", "The gap of a halide in r²SCAN+rVV10 is typically 25 to 35% too narrow, by our tests."], "values": {"mean_charges_e": {"Cd": 1.08, "Ge": 1.0, "Br": -0.53}, "mean_basin_volumes_Å3": {"Cd": 16.9, "Ge": 17.5, "Br": 34.7}}, "structure": {"cell": {"a": 7.976, "c": 18.921}, "sites": [["Cd", "9d", 0.5, 0, 0.5], ["Ge", "3b", 0, 0, 0.5], ["Br", "6c", 0, 0, 0.2492], ["Br", "18h", 0.1651, 0.8349, 0.0831]], "relaxed_in": "r²SCAN+rVV10", "starting_structure": "a calculated one from the Alexandria database"}, "ground_state": {"method": "r²SCAN+rVV10", "program": "our DFT code", "energy_above_hull_meV_per_atom": 8, "magnetic_order": "none"}, "notes_on_the_results": {"notes": ["The remaining notes are on the crystal's structure and ground state.", "The crystal's relaxation began in space group C2/m with 12 atoms in the primitive cell, and ended within 0.03 Å of the higher symmetry of space group R-3m."]}, "run_times": {"this_property": ["Our DFT code, r²SCAN+rVV10 single point with Bader charges (12 atoms, 5×5×5 k-mesh): 17 s on 16 vCPUs (Intel Xeon)."]}}